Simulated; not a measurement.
{"formula": "RbAcAu2Sb2", "space_group": "P-3m1", "property": "electric field gradients and quadrupole couplings", "method": {"name": "r²SCAN+rVV10", "program": "dft", "known_error": "These runs use's own PAW data, which differ from the ground state's."}, "notes": ["The gradients are for atoms at rest. Vzz is the tensor's principal value of largest size. A coupling is the size of eQVzz/h, for the isotope's tabulated quadrupole moment Q (Stone, IAEA, INDC(NDS)-0833, 2021).", "Spin–orbit coupling is left out, which can move the gradients at and beside Au and Sb. In our tests it moved some heavy elements' by next to nothing, and Bi's in Bi₂Se₃ by over half.", "We haven't compared a gradient at Ac with measurement, so the known error doesn't cover it."], "caution": "Some of these results are doubtful; see the notes after them.", "values": {"sites": {"Rb": {"Vzz_1e21_V_per_m2": -1.89, "asymmetry": 0.0, "isotope": "87Rb", "quadrupole_coupling_size_MHz": 6.11, "highest_NQR_line_MHz": 3.05}, "Ac": {"Vzz_1e21_V_per_m2": 3.18, "asymmetry": 0.0}, "Au": {"Vzz_1e21_V_per_m2": 40.0, "asymmetry": 0.0, "Vzz_axis": "along c", "isotope": "197Au", "quadrupole_coupling_size_MHz": 530, "highest_NQR_line_MHz": 265}, "Sb": {"Vzz_1e21_V_per_m2": -25.1, "asymmetry": 0.0, "isotope": "121Sb", "quadrupole_coupling_size_MHz": 330, "highest_NQR_line_MHz": 99.0}}}, "structure": {"cell": {"a": 4.728, "c": 9.601}, "sites": [["Rb", "1a", 0, 0, 0], ["Ac", "1b", 0, 0, 0.5], ["Au", "2d", "1/3", "2/3", 0.2888], ["Sb", "2d", "1/3", "2/3", 0.7294]], "relaxed_in": "r²SCAN+rVV10", "starting_structure": "a calculated one from the Alexandria database"}, "ground_state": {"method": "r²SCAN+rVV10", "program": "dft", "energy_above_hull_meV_per_atom": 0, "magnetic_order": "none"}, "notes_on_the_results": {"notes": ["By Löwdin's projections in the DFT code, Au's d orbitals hold 9.67 electrons, and dxy + dx²−y² − (dxz + dyz)/2 − dz² is −0.06, with z along the axis of Vzz. These counts move charge from anions to cations, so they compare only between sites with like neighbours, and to about 0.03 electron. A positive imbalance makes Vzz more positive, but uneven p orbitals, which aren't counted, often outweigh it.", "The gradient at Au is less sure than the known error says. Those of linear gold(I) were 11 to 38% too small, and those of square-planar gold(III) up to 1.9 mm/s off, most of all where the measured one is near zero.", "At Rb, Ac and Sb, a coarser mesh of k-points may change the gradient by up to a quarter, or by 0.04 × 10²¹ V/m² where it is small."]}, "run_times": {"this_property": ["r²SCAN+rVV10 single point with electric field gradients (6 atoms, 2,601 k-points): 45 s on 4 vCPUs (Intel Xeon).", "r²SCAN+rVV10 single point with electric field gradients on a coarser k-mesh as a check (6 atoms, 1,125 k-points): 19 s on 4 vCPUs (Intel Xeon).", "r²SCAN+rVV10 single point (6 atoms, 540 k-points): 41 s on 4 vCPUs (Intel Xeon).", "Together these used 7.0 vCPU-minutes."]}}